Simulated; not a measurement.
{"film": "amorphous InGaZnO₄", "defect": "one added H", "series": "Added H atoms in amorphous InGaZnO₄, from site to site", "method": "Plane-wave PAW DFT in our DFT code, at the one k-point (¼, ¼, ¼) and at the film's own fixed lattice. r²SCAN found the structures, with the middle of a smooth cutoff at 330 eV in the searches and then at 540 eV. HSE06, DD-PBE0 and HISS are single points at those structures, at 510 eV. DD-PBE0 has 1/ε∞ = 0.276 of exact exchange, by the film's calculated ε∞, and HISS is a double range-separated hybrid. An even number of electrons was relaxed without spin, and then tested for a lower magnetic state in r²SCAN, but in the hybrids only at saddles with a narrow gap. \"HSE06, relaxed\" is no single point, but has each structure converged again in HSE06. At each charge DFT relaxed starting structures about the site, and for a full shell that stayed there a learned potential proposed more. The lowest form at the site was taken, which needn't be the lowest in the cell. Where hops were searched, it then settled, step by step, into any lower minimum that it reaches with its electrons kept, either over less than 0.2 eV or, if that minimum is no hop away, by a way no higher than its lowest hop. Values are for the settled form unless they say otherwise. H was searched throughout one sphere, of radius 3.5 Å about an O, so its forms lie at different places. At +1 it's a hydroxyl. At −1 it was searched as H⁻ on metal, and separately as a hydroxyl beside two electrons that metals trap within 4.2 Å of the H, and a level takes the lower of those in each method unless it says otherwise. That second search mostly began by drawing two metals together as the O between them made way. It had no learned potential, hops or settling, so how fast its form arises is unknown, and charge 0 wasn't started from it. A formation energy has the Fermi level at the conduction edge, counts O from ½O₂ and H from ½H₂ at rest, and has Kumagai and Oba's correction for a charge's images. A level (q/q′) is the Fermi level at which those charges tie. Levels are counted from the same method's conduction edge in the perfect cell, with its atoms at rest, so a negative one is in the gap and a positive one in the band. That edge is at Γ, from a 2×2×2 mesh. Electrons that spread over more than a quarter of the atoms are the band's, and give no value. Atoms' shares and charges, lengths and harmonic wavenumbers are r²SCAN's. A free energy adds the ideal gas and three modes for each atom that comes or goes, and no other change in the film's vibrations or edges. To see whether the glass itself had relaxed, each full shell's form was undone, with any missing O put back in the best of up to 25 holes. A form one hop away wasn't, and may include such a gain. It's the end of one of the lowest few hops, and others may end lower. In, Ga and Zn count as bonded to O within 2.65, 2.35 and 2.5 Å, and to H within 2.45, 2.2 and 2.25. A bond to O is broken or made if it passes that by 0.15 Å on both sides. Coordinates are in Å from the O, the vacant site, the H or the middle of two H.", "film's_making": "The film is modelled by 8 cubic, periodic and stoichiometric cells of 168 atoms, with no surface and no hydrogen of their own. A learned potential cooled each from a melt, at 10 K/ps from 1,900 to 700 K, at no pressure. r²SCAN relaxed the cells to zero pressure, though a cube keeps a shear stress of about 1 GPa, and aged them: it put a vacancy (neutral, and +2) or a proton at each O, or a hydride beside each metal atom, relaxed, undid that and relaxed again, and kept any form that was over 0.04 eV lower with no O–O or metal–metal bond. A wider search can still find lower ones. A sputtered or ALD film isn't made so, and its structure may differ.", "known_errors": "At 34 sites r²SCAN's search was repeated with twice the effort and another seed. Of their 60 forms, 49 kept their energy within 0.05 eV. Seven came out lower, by up to 0.4 eV (about 30% of r²SCAN's gap), and four higher, by up to 0.75. Forms in five compositions were relaxed again in cells eight times as large, in r²SCAN at the lower cutoff and with no new search. Some bare vacancies then gave their electrons to the band, and fell by 0.4 to 1.5 eV (30% of r²SCAN's gap or more), so the small cell can hold forms that a film wouldn't. They were all three neutral ones whose filled level lay within 0.3 eV of the conduction edge, three of 13 from there to 0.7, and seven of nine at +1 within 0.6, but none of 13 deeper forms. With electrons kept at the defect, 39 levels moved by 0.05 eV (root mean square; 4% of that gap), and 81 formation energies by 0.06, but 20 others, in which more than five atoms move over 0.5 Å, by 0.18 (15%). At the same structures, 16 r²SCAN levels differed in VASP by 0.04 eV, and 40 formation energies by 0.07 (root mean squares; 3 and 5% of the gap). From each method's conduction edge, 29 levels lay on average 0.57 eV higher in r²SCAN than in the RPA with G₀W₀'s edge, and 0.40 higher in HSE06 (19 and 14% of G₀W₀'s gap). DD-PBE0's and HISS's differed from the RPA's by 2 and 5% of it (root mean squares), though their gaps are 17% wider. Those tests were made before the hydroxyl was searched at −1. With about twice the starts its energy stayed within 0.05 eV at 17 of 24 sites, fell at six, by up to 0.3 eV (about 25% of r²SCAN's gap), and rose at one, by 0.4. A site then also starts from the whole cell's other minima, which lowered about one in eight, by a median of 0.3 eV and up to 1.2. Others may be missed by as much. In cells eight times as large, 20 forms with two electrons trapped beside one H were relaxed again too. Five of the nine whose filled level lay over r²SCAN's conduction edge or within 0.3 eV of it gave them to the band, but none of 11 deeper ones. With their electrons kept, their levels moved by 0.05 eV (root mean square; 3% of r²SCAN's gap). With the hydroxyl, 13 r²SCAN levels differed in VASP by 0.02 eV (2% of the gap), and 11 lay on average 0.57 eV over the RPA's, HSE06's 0.36 over, DD-PBE0's 0.04 under and HISS's 0.06 over (19, 12, 1 and 2% of G₀W₀'s gap). The correction for images puts its whole charge at the H, which by a model of two point charges lowers its level by about 0.02 eV.", "lab_check": "We found no measured thermodynamic level or formation energy of this defect in an amorphous film, so those and their trends with composition are unchecked. r²SCAN and HSE06 make H a shallow donor in crystalline ZnO, In₂O₃ and β-Ga₂O₃, as H or muonium is observed to be, while DD-PBE0 and HISS put its (+1/−1) level 0.3 eV under β-Ga₂O₃'s conduction edge. In dense amorphous InGaZnO₄ each method makes the lowest H⁺ stabler than the lowest H⁻ up to the conduction edge, in all eight cells, and in HSE06 no neutral atom was stable at any of 58 sites, as measured carriers and muons imply. A hydroxyl beside two trapped electrons, which was searched after that check, is stabler than the cell's lowest H⁺ at the edge in one of them in DD-PBE0 and HISS, and in none in r²SCAN or HSE06. With no bar set, H⁻'s filled level there (at the 50 or so sites where it stood out from the valence band) was on average 27% shallower in HSE06 than a measured state that grows with H but may be OH's, and 3 to 6% deeper in HISS and DD-PBE0. Five of hydrogen's harmonic wavenumbers in crystalline ZnO and In₂O₃ were 5.3% from measured ones in r²SCAN (root mean square, with the stretches' anharmonicity taken out), which just misses our bar of 5%. HSE06's gap of amorphous InGaZnO₄ is 21% under measured ones, and DD-PBE0's and HISS's are 8 to 9% over.", "cell": {"atoms": "In24 Ga24 Zn24 O96", "side_Å": 12.84, "film's_density_g/cm³": 5.84}, "site": "cell 5, site 92, an O that was chosen at random, apart from its cell's others", "cell's_gap_eV": {"r²SCAN": 1.36, "HSE06": 2.48, "DD-PBE0": 3.43, "HISS": 3.39, "HSE06, relaxed": 2.52}, "calculated_static_permittivity_in_the_correction": 13.1, "charges": [{"charge": "+1", "starting_structures": "58, of which 18 went to another place or bonding", "hydrogen_is": "a hydroxyl", "hydrogen": [{"nearest_O_Å": 0.975, "next_O_Å": 1.92, "between_those_O_Å": 2.8, "nearest_O's_metals": "Ga at 1.92 Å (4 O), Zn at 2.16 Å (5 O)", "Bader_charge_e": 0.58}], "from_the_chosen_site_Å": 2.52, "film's_change": {"furthest_move": "Zn by 1.83 Å", "move_over_0.5_Å": "2 Zn, 1 Ga, 1 In and 2 O", "bonds_broken": "3 In–O, 1 Ga–O and 3 Zn–O", "bonds_made": "1 In–O, 2 Ga–O and 4 Zn–O"}, "atoms_within_3.5_Å_xyz": "H 0.00 0.00 0.00; O -0.16 -0.96 0.05; O 0.62 1.60 0.88; Ga -0.10 -1.18 1.96; Zn 2.18 0.37 0.93; O -0.68 1.17 -2.07; Zn 1.38 -1.98 -1.07; In -0.46 2.70 -0.54; In -2.46 0.18 -1.37; O -2.36 1.84 0.13; O 1.51 -0.52 2.55; O -1.53 -0.24 2.62; O 2.84 -1.28 0.07; O 0.40 -1.42 -2.86; Ga 0.38 0.35 -3.34; Zn -2.95 0.61 1.60", "H's_wavenumbers_cm⁻¹": [3556, 909, 877], "formation_energy_eV": {"r²SCAN": -0.85, "HSE06": -0.63, "DD-PBE0": -0.24, "HISS": -0.26, "HSE06, relaxed": -0.61}, "of_which_the_images'_correction_in_r²SCAN_eV": 0.05, "a_lower_form_one_hop_away": {"hop": "the proton moves to another O", "barrier_in_r²SCAN_eV": 0.51, "formation_energy_eV": {"r²SCAN": -0.96, "HSE06": -0.76, "DD-PBE0": -0.36, "HISS": -0.35, "HSE06, relaxed": -0.75}}}, {"charge": "0", "searched_without": "any start from the hydroxyl beside trapped electrons, which with one electron may be a form too, and the lowest", "starting_structures": "2, of which 1 trapped their charge elsewhere in the film and 1 gave electrons to the conduction band", "no_form": "r²SCAN found none here, and the hybrids weren't tried."}, {"charge": "−1", "searched_as": "H⁻ on metal", "starting_structures": "45, of which 11 went to another place or bonding and 7 gave electrons to the conduction band", "hydrogen_is": "H on metal", "hydrogen": [{"nearest_O_Å": 2.349, "its_metals": "In at 1.73 Å (4 O), Ga at 1.89 Å (4 O)", "Bader_charge_e": -0.4}], "from_the_chosen_site_Å": 2.97, "film's_change": {"furthest_move": "O by 1.42 Å", "move_over_0.5_Å": "1 O", "bonds_broken": "1 In–O", "bonds_made": "1 Ga–O"}, "atoms_within_3.5_Å_xyz": "H 0.00 0.00 0.00; In -0.98 0.46 1.35; Ga 1.13 -0.53 -1.41; O 1.39 -1.88 -0.19; O -0.37 -0.22 -2.44; O -2.05 1.57 -0.23; O 2.15 0.96 -1.50; O 0.46 -0.77 2.65; O 1.50 2.14 1.01; Ga 1.63 -1.73 1.61; O -1.25 -2.97 -1.07; In 1.54 2.89 -1.03", "H's_wavenumbers_cm⁻¹": [1886, 736, 391], "highest_filled_Kohn–Sham_level_with_over_8%_on_H,_where_near_or_over_the_valence_edge_eV": {"HISS": -3.46}, "formation_energy_eV": {"r²SCAN": 1.34, "HSE06": 1.19, "DD-PBE0": 0.79, "HISS": 0.86, "HSE06, relaxed": 1.16}, "of_which_the_images'_correction_in_r²SCAN_eV": 0.11, "to_add_for_a_free_energy_eV": {"for its H, against 0.05 bar of H₂": {"100 °C": 0.3, "250 °C": 0.41}}}, {"charge": "−1", "searched_as": "a hydroxyl beside two trapped electrons", "starting_structures": "97, of which 46 gave electrons to the conduction band, 13 went to another place or bonding and 2 trapped their charge elsewhere in the film. The structure given was relaxed from a minimum of another search in this cell", "hydrogen_is": "a hydroxyl", "hydrogen": [{"nearest_O_Å": 0.987, "next_O_Å": 1.74, "between_those_O_Å": 2.71, "nearest_O's_metals": "Ga at 1.91 Å (4 O), In at 2.24 Å (6 O)", "Bader_charge_e": 0.6}], "trapped_electrons": {"of_the_highest_filled_level": "In with 4 O has 19% (and gains 0.59 e), In with 4 O has 16% (and gains 0.53 e)", "closest_of_those_metals": "In–In at 2.79 Å, against 3.50 in the perfect film"}, "from_the_chosen_site_Å": 3.1, "film's_change": {"furthest_move": "O by 2.11 Å", "move_over_0.5_Å": "3 O, 2 Ga, 2 Zn and 2 In", "bonds_broken": "3 In–O, 2 Ga–O and 3 Zn–O", "bonds_made": "2 In–O, 3 Ga–O and 3 Zn–O"}, "atoms_within_3.5_Å_xyz": "H 0.00 0.00 0.00; O -0.62 0.71 -0.28; O 1.36 -1.00 0.42; Ga -0.30 0.67 -2.16; Ga 2.05 0.50 1.16; In -2.52 0.22 0.80; O -0.20 -1.19 -2.42; Zn 0.24 -1.97 1.85; O 0.72 1.40 2.28; O -1.41 -0.92 2.32; O 1.21 1.65 -2.32; O -2.74 -1.23 -0.78; O -2.11 1.96 1.82; O 2.89 1.83 0.28; Ga -1.77 -2.11 -2.06; Ga -0.68 3.09 1.43", "H's_wavenumbers_cm⁻¹": [3276, 1104, 930], "trapped_electrons'_Kohn–Sham_level_eV": {"r²SCAN": -0.82, "HSE06": -1.51, "DD-PBE0": -2.38, "HISS": -2.12, "HSE06, relaxed": -1.55}, "formation_energy_eV": {"r²SCAN": 0.29, "HSE06": 0.05, "DD-PBE0": -0.34, "HISS": -0.2, "HSE06, relaxed": 0.02}, "of_which_the_images'_correction_in_r²SCAN_eV": 0.12, "relaxed_at_+1,_in_r²SCAN_at_the_lower_cutoff": {"over_the_form_given_at_+1_eV": 1.3, "film's_furthest_atom_from_its_first_place_Å": 1.87}}], "level_(+1/−1)_from_the_conduction_edge_eV": {"r²SCAN": 0.57, "HSE06": 0.34, "DD-PBE0": -0.05, "HISS": 0.03, "HSE06, relaxed": 0.32}, "that_level_with_each_form_at_−1_eV": {"searched as H⁻ on metal": {"r²SCAN": 1.1, "HSE06": 0.91, "DD-PBE0": 0.51, "HISS": 0.56, "HSE06, relaxed": 0.89}, "searched as a hydroxyl beside two trapped electrons": {"r²SCAN": 0.57, "HSE06": 0.34, "DD-PBE0": -0.05, "HISS": 0.03, "HSE06, relaxed": 0.32}}, "that_level_with_the_lower_forms_one_hop_away_eV": {"r²SCAN": 0.63, "HSE06": 0.41, "DD-PBE0": 0.01, "HISS": 0.07, "HSE06, relaxed": 0.39}, "stable_charge_at_the_conduction_edge,_before_any_hop": {"r²SCAN": "+1", "HSE06": "+1", "DD-PBE0": "−1", "HISS": "+1", "HSE06, relaxed": "+1"}, "those_methods_agree_on_it": false, "repeats": [{"method": "Exact exchange with RPA correlation in our DFT code, on r²SCAN's orbitals, with a screening cutoff of 200 eV and at the same k-point and structures. The program warns of so coarse a mesh, but in one InGaZnO₄ cell a 2×2×2 one moved a level and two barriers by under 0.01 eV (about 1% of a barrier). The gap and the edge are G₀W₀'s, on r²SCAN, with a 2×2×2 mesh and a screening cutoff of 100 eV, and the images' correction is r²SCAN's.", "cell's_gap_eV": 2.97, "level_(+1/−1)_with_the_first_form_at_−1,_from_the_conduction_edge_eV": 0.47}], "notes": ["At charge +1, the film doesn't go back once the defect is undone, but in r²SCAN stays 0.26 eV over where it began.", "In DD-PBE0, the other charge is the stable one after that hop.", "In the second form at −1, the film doesn't go back once the defect is undone, but in r²SCAN stays 0.90 eV over where it began."], "note_on_the_runs": "A run of rough relaxations has up to four, with the time of all and the steps of the longest.", "run_times": ["rough r²SCAN relaxations of a search, in our DFT code, 47 runs (168 to 169 atoms): 52 to 2,571 s each on 4 vCPUs (AMD EPYC, Intel Xeon).", "relaxations with a learned potential, and not DFT, 2 runs (169 atoms): 6 to 7 s each on one shared H100.", "rough r²SCAN relaxations of a search, in our DFT code, 13 runs (168 to 169 atoms): 41 to 272 s each on 8 vCPUs (AMD EPYC).", "r²SCAN relaxation and single point, in our DFT code, 5 runs (168 to 169 atoms): 190 to 257 s each on 8 vCPUs (AMD EPYC).", "single points in HSE06, DD-PBE0, HISS, with the search for lower states, in our DFT code, 3 runs (168 to 169 atoms): 38 to 48 s each on one H200.", "HSE06 relaxation and single point, in our DFT code, 2 runs (168 to 169 atoms): 19 to 24 s each on one H200.", "r²SCAN force constants by finite differences, in our DFT code, 3 runs (169 atoms): 293 to 514 s each on 8 vCPUs (AMD EPYC, Intel Xeon).", "HSE06 relaxation and single point, in our DFT code, 2 runs (169 atoms): 23 to 29 s each on one H100.", "the molecule H₂ in each method, in our DFT code (2 atoms): 114 s on 8 vCPUs (AMD EPYC).", "single points in HSE06, DD-PBE0, HISS, with the search for lower states, in our DFT code (169 atoms): 57 s on one H100.", "single point with r²SCAN, then GW, in our DFT code (168 atoms): 38 s on one H200.", "single point with r²SCAN, then the RPA, in our DFT code, 2 runs (169 atoms): 85 to 86 s each on one H200.", "r²SCAN relaxation and single point, in our DFT code (168 atoms): 12 s on one H200.", "single points in r²SCAN, HSE06, DD-PBE0, HISS, with the search for lower states, in our DFT code (168 atoms): 130 s on one H100.", "single points in HSE06, with the search for lower states, in our DFT code (168 atoms): 35 s on one H200."]}